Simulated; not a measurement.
{"formula": "Pd2Ag8Au", "space_group": "C2/m", "property": "optical response and colour of a metal", "method": {"name": "r²SCAN", "program": "dft", "known_error": "In our tests on 21 metals, its reflectance near 633 nm missed the measured one by 4 percentage points in the median, but by 19 to 28 in copper, TiN and AuAl₂, and in an earlier test by 38 in VN."}, "notes": ["The spectrum is that of independent particles, without local fields or spin–orbit coupling. The free electrons' damping isn't calculated, but taken as 0.1 eV. The transitions between bands are smeared by 0.1 eV, and their lifetimes, which would smooth peaks and dips, are left out.", "A reflectance is a flat surface's at normal incidence, and the colour is that of its mirror reflection in daylight. They and ε are means over polarisations. The film is free-standing and has that mean ε, and the sunlight is AM1.5G. The sphere is far smaller than the wavelength, and a value for a range is a mean over photon energy.", "r²SCAN puts the filled d bands of Ag too high, so any transitions from them begin too low, in a true metal by some tenths of an eV.", "The lowest plasmon is taken as the first energy at which ε₁ rises through zero with an ε₂ under 2, or under 5 if that zero is sharp."], "values": {"unscreened_plasma_energy_of_free_electrons_eV": 6.81, "least_unscreened_plasma_energy_over_polarisations_eV": 6.7, "polarisation_of_plasmon_and_onset": "none, as they are those of the mean ε", "lowest_plasmon_eV": null, "interband_onset_eV": null, "reflectance_percent": {"450 nm": 56, "550 nm": 63, "633 nm": 70, "650 nm": 71}, "permittivity_at_633_nm": {"ε1": -10, "ε2": 9.1}, "interband_ε2": {"0.5 eV": 55, "0.75 eV": 17, "1 eV": 8.6, "1.25 eV": 6.6, "1.5 eV": 8.2, "2 eV": 8.4, "3 eV": 6.0, "5 eV": 4.1}, "plasmonic_quality_−ε1/ε2_at_633_nm": 1.2, "colour_CIELAB": {"L*": 84, "a*": 2, "b*": 8, "C*": 8}, "sunlight_absorbed_by_an_opaque_piece_percent": 24, "daylight_through_a_10_nm_film_percent": 40, "width_of_hyperbolic_range_eV": 0.0, "absorption_of_a_small_sphere_in_water_um2_per_um3": {"400 to 700 nm": 31, "700 to 1350 nm": 3.4}, "mean_interband_ε2_from_800_to_2500_nm": 14}, "structure": {"cell": {"a": 14.638, "b": 4.083, "c": 6.408, "beta": 105.15}, "sites": [["Pd", "4i", 0.2727, 0, 0.364], ["Ag", "4i", 0.094, 0, 0.458], ["Ag", "4i", 0.1829, 0, 0.9102], ["Ag", "4i", 0.3609, 0, 0.8112], ["Ag", "4i", 0.4535, 0, 0.2728], ["Au", "2a", 0, 0, 0]], "relaxed_in": "r²SCAN", "starting_structure": "a calculated one from the Alexandria database"}, "ground_state": {"method": "r²SCAN", "program": "dft", "energy_above_hull_meV_per_atom": 11, "magnetic_order": "none"}, "notes_on_the_results": {"notes": ["The free electrons' plasma energy is 6.81 eV (7.0 at 50° from a, 6.8 along b and 6.7 at 35° from c). The mean ε₁ first rises through zero at 6.84 eV, but with an ε₂ of 2.6 that is too damped to count as a plasmon. With such a loss a zero counts only if its width is under a fifth of its energy, and this one's width is more than that energy. The mean ε has no plasmon up to 24 eV.", "Up to 8 eV, the mean ε₂ of the transitions between bands has a local peak of 9.0 at 1.8 eV. It is already over 1 at 0.3 eV, the lowest energy that is looked at, so no onset is given.", "At 633 nm, depending on the polarisation, the reflectance runs from 69 to 72%, a contrast of 3 points.", "The absorption of a small sphere of it in water has no strong, clear peak between 0.5 and 5 eV, but rises to 92 μm² per μm³ by 5 eV. The sphere's plasmon needs ε₁ near −3.5 and a small ε₂.", "From 6.80 eV to 6.98 eV, ε₁ is negative for one polarisation and positive for another. But to count as hyperbolic it has to be larger in size than ε₂ in both, and no such range is 0.05 eV wide. Within that stretch it comes nearest at 6.86 eV, where ε is −0.03 + 2.7i at 36° from c and 0.03 + 2.5i at 51° from a."]}, "run_times": {"this_property": ["r²SCAN single point with independent-particle optics (11 atoms, 360 k-points, 180-point k-mesh for the optics, 172 bands, k·p interpolation between the k-points): 66 s on 16 vCPUs (AMD EPYC)."]}}